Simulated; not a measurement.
{"material": "amorphous Si₄₀Al₂₅Ge₂₂B₁₃ oxide", "nominal_atomic_percent": {"Al": 8.9, "B": 4.63, "Ge": 7.83, "O": 64.41, "Si": 14.23}, "how_its_cells_were_made": "The learned potential PET-MAD-S 1.6 cooled 6 melts of about 102 atoms (starting temperature 4100 to 4400 K) at 110 to 120 K/ps, with its pressure corrected to DFT's, to 45% of their starting temperature, and then to 300 K in a few ps. VASP, in r²SCAN+rVV10 without spin, then relaxed each glass's atoms and volume at 0 K. Springs kept the hot anions from pairing. So fast a quench leaves more disorder than a real glass has, and the composition may really crystallise or unmix.", "cell": "Number 5 of 6. One cell's values scatter about the glass's.", "atoms_in_the_cell": {"Al": 9, "B": 5, "Ge": 8, "O": 67, "Si": 15}, "structure": {"method": "A learned potential's quench, last relaxed in r²SCAN+rVV10 by our DFT code.", "cubic_cell_side_angstrom": 11.591, "positions_angstrom": {"Al": [[3.86, 3.13, 4.04], [6.57, 0.75, 0.69], [3.76, 2.32, 10.95], [5.5, 4.32, 6.21], [6.82, 7.22, 6.81], [4.53, 4.88, 9.12], [6.53, 11.42, 3.45], [5.14, 6.68, 4.28], [9.98, 6.98, 11.24]], "B": [[7.25, 2.09, 5.25], [1.8, 10.54, 4.31], [2.35, 6.24, 3.2], [11.33, 5.19, 1.15], [6.8, 8.9, 4.61]], "Ge": [[0.41, 5.79, 6.37], [4.14, 10.53, 1.5], [9.23, 5.2, 7.26], [7.61, 0.44, 9.46], [7.97, 8.15, 9.31], [2.46, 3.69, 6.98], [7.3, 3.4, 8.72], [1.1, 10.64, 7.01]], "O": [[1.24, 11.21, 5.36], [5.67, 6.06, 5.92], [8.61, 6.82, 10.26], [0.14, 10.89, 0.81], [3.51, 6.41, 3.84], [2.01, 6.91, 2.03], [8.03, 4.24, 3.18], [8.02, 6.32, 7.66], [5.41, 3.92, 3.74], [8.85, 4.73, 5.63], [11.42, 10.1, 9.96], [1.42, 5.37, 3.72], [10.81, 5.84, 7.65], [9.18, 11.46, 9.03], [4.92, 6.52, 9.37], [2.18, 2.03, 7.4], [5.3, 8.5, 4.46], [5.83, 4.22, 8.04], [6.66, 8.32, 8.17], [7.78, 0.88, 11.1], [4.62, 1.15, 7.19], [2.5, 11.15, 7.93], [5.39, 2.06, 0.24], [6.17, 11.03, 9.3], [11.07, 10.9, 7.53], [0.91, 1.56, 1.94], [1.45, 8.78, 0.15], [6.3, 6.26, 3.09], [3.79, 3.88, 5.77], [10.84, 5.9, 2.25], [2.74, 3.27, 2.76], [1.2, 8.91, 6.99], [4.8, 10.71, 5.69], [1.95, 6.53, 6.67], [3.72, 8.86, 1.55], [3.04, 4.51, 8.37], [7.19, 3.72, 10.45], [4.55, 9.07, 10.22], [2.75, 9.54, 4.47], [7.15, 1.72, 8.38], [7.23, 9.94, 3.94], [0.54, 4.11, 1.42], [8.91, 3.81, 8.27], [10.95, 5.61, 11.52], [7.13, 0.86, 2.26], [6.5, 0.87, 5.05], [2.68, 7.83, 8.88], [9.45, 8.9, 8.66], [4.87, 11.03, 2.94], [1.41, 10.79, 3.05], [3.81, 8.4, 6.57], [4.0, 1.49, 4.61], [7.25, 9.1, 10.69], [7.42, 8.09, 5.44], [3.64, 1.34, 9.58], [6.62, 3.04, 5.95], [3.29, 7.03, 11.32], [4.61, 3.96, 10.63], [10.59, 3.9, 3.91], [10.45, 8.52, 0.2], [2.8, 11.53, 0.97], [8.5, 2.23, 4.74], [0.93, 4.12, 6.28], [2.4, 2.79, 0.2], [6.27, 4.38, 1.23], [11.08, 6.29, 4.97], [5.52, 10.82, 0.28]], "Si": [[9.03, 3.75, 4.36], [11.38, 5.33, 3.67], [4.9, 0.73, 5.67], [2.43, 7.93, 7.31], [5.89, 9.92, 10.44], [5.98, 3.59, 11.49], [10.26, 10.3, 8.82], [0.04, 9.56, 11.48], [2.58, 7.9, 0.89], [6.51, 4.7, 2.82], [3.25, 1.01, 8.08], [1.29, 0.03, 1.68], [1.67, 2.97, 1.6], [4.11, 9.33, 5.28], [3.9, 7.61, 9.93]]}}, "density": {"method": "The volume that VASP's r²SCAN+rVV10 gave after the learned potential's quench.", "known_error": "It was 4% from the measured density (root mean square) in 45 oxide glasses and dense films.", "caution": "Some of these results are doubtful; see the notes after them.", "g_per_cm3": 2.53, "notes_on_the_results": {"caution": ["In this cell, 8% of the volume lies over 2.2 Å from any atom, where another cell of this glass has 2%. Such holes can put the density, the conductivity and the dielectric constants far under a dense film's."]}}, "thermal_conductivity": {"method": "Calculated by the harmonic theory of Allen and Feldman, in r²SCAN+rVV10 without spin, by our plane-wave PAW DFT code. That relaxed the cell's atoms again at its volume, to 0.003 eV/Å, and found its force constants by perturbation theory, at 500 eV and Γ. They were interpolated to 4×4×4 wavevectors, with the long-ranged forces of the Born charges. A mode's diffusivity sums its couplings to the others by the heat flux, and we gave that sum's delta function a Gaussian's standard deviation of 1.4 meV, which is four spacings of the lower half of the modes. The modes have Bose–Einstein statistics, and the structure is frozen at every temperature. Anharmonicity, the long free paths of sound waves, any electrons' heat and a film's interfaces are left out.", "known_error": "It usually reads low, and it failed its check on films. For about 55 bulk oxide glasses at room temperature, it gave a median 0.8 of the measured value, and 0.65 to 1.1 for eight in ten. About a quarter of those were measured as diffusivities, which we multiplied by our own heat capacities. For 19 oxide and nitride films the median was 0.8 too, but that range was 0.5 to 1.6, and it predicted the changes between one laboratory's films no better than assuming none. In–Zn and In–Ga–Zn oxides read 0.45 to 0.75, and no oxide of Hf or Zr could be checked. Other temperatures are nearly unchecked, and the cold values can be much lower still, as Si₃N₄'s was at 100 K.", "cautions": ["Some of these results are doubtful; see the notes after them."], "at_300_k_w_per_m_k": 0.689, "along_x_y_and_z_at_300_k_w_per_m_k": [0.627, 0.673, 0.769], "by_temperature_w_per_m_k": {"100 K": 0.376, "150 K": 0.503, "200 K": 0.586, "250 K": 0.645, "300 K": 0.689, "400 K": 0.749, "500 K": 0.786, "600 K": 0.81}, "notes_on_the_results": {"cautions": ["In this cell, some interpolated modes away from Γ are imaginary, and are left out."]}}, "dielectric_response": {"method": "Perturbation theory in r²SCAN+rVV10 by our DFT code, on a shifted 2×2×2 mesh, with the ions' part from the harmonic modes at Γ. One soft mode can dominate that part in a cell.", "known_error": "These weren't themselves checked against measurements. In 356 oxide cells both constants were a median 2% above those of a method in VASP, whose static constant erred by about 25% against measured oxides. That one was 1.6 to 1.8 times too high for five of nine films with much La or Zr, and only 0.4 to 0.6 of the four highest measured constants, those of Nb₂O₅, SrTa₂O₆, LaLuO₃ and a bismuth borate.", "electronic_dielectric_constant": 2.27, "static_dielectric_constant": 4.9, "mean_born_charges_e": {"Al": 2.6, "B": 2.2, "Ge": 3.17, "O": -1.61, "Si": 3.23}}, "run_times": ["r²SCAN+rVV10 relaxation, perturbation theory with a field and Allen–Feldman sums in our DFT code (104 atoms): 574 s on 16 vCPUs (AMD EPYC)."]}